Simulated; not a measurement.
{"formula": "Ca2RhPt3As4", "space_group": "P-4m2", "property": "relaxed structure and formation energy", "method": {"name": "r²SCAN", "program": "our DFT code", "known_error": "On compounds other than oxides and halides in our tests, it missed measured formation enthalpies by 0.06 eV per atom and volumes by 1.6% on average. Its competing phases and elements may have used any of our builds. Put on one zero, their energies agreed within 0.13 meV per atom in nine of ten, but about one magnetic run in fifty ended in another state."}, "notes": ["A learned potential took the relaxation's first steps, and DFT finished it. No distortion of lower symmetry was looked for, except any that an order of spins or orbitals brings, so the crystal may be unstable against one.", "The values with spin–orbit coupling rest on a further run, with no atom moved. All the others leave it out. In our tests on six compounds, our DFT code and VASP differed by 0.01 eV per atom on average in the coupling's effect on the formation energy.", "The hull is built from a list of measured and predicted phases of these elements, in the same method. Most of those were relaxed by a learned potential and then loosely by DFT, which in a few left the potential's cell as it was.", "In our tests the cohesive energies of 22 transition metals missed by 0.4 eV per atom on average, and a compound carries its elements' errors in proportion.", "The states at the Fermi level are averaged over about 0.1 eV.", "A label such as Pt1 counts that element's sites, in the structure's order.", "Our list of phases has no other structure of this formula, so none was compared."], "values": {"formation_energy_eV_per_atom": -0.794, "energy_above_hull_meV_per_atom": 125, "cohesive_energy_eV_per_atom": 4.61, "band_gap_eV": 0.0, "states_at_fermi_level_per_eV_per_atom": 0.61, "unenhanced_sommerfeld_coefficient_mJ_per_K2_per_mol_of_atoms": 1.45, "density_g_per_cm3": 9.37, "volume_Å3_per_atom": 18.92, "magnetic_order": "none", "formation_energy_with_spin_orbit_eV_per_atom": -0.781, "band_gap_with_spin_orbit_eV": 0.0, "states_at_fermi_level_with_spin_orbit_per_eV_per_atom": 0.61, "dimensions_of_bonding": 3, "is_polar": false, "nearest_neighbours_Å": {"Pt–As": 2.43, "Rh–As": 2.53, "Ca–As": 3.3}, "neighbours": {"Ca": "8 As (4 at 3.30 and 4 at 3.31 Å), 6 Pt (4 at 3.31 and 2 at 3.32 Å) and 2 Rh at 3.32 Å [1 more As at 3.81 Å]", "Rh": "4 As at 2.53 Å and 4 Pt at 3.07 Å [RhAs₄ tetrahedron, angles 105 to 118°]", "Pt1": "4 As at 2.53 Å and 4 Rh at 3.07 Å [PtAs₄ tetrahedron, angles 105 to 118°]", "Pt2": "5 As (1 at 2.43 and 4 at 2.52 Å) [distorted PtAs₅ square pyramid]", "As1 and As2": "4 Pt at 2.52 Å and 4 Ca at 3.31 Å", "As3": "3 Pt (1 at 2.43 and 2 at 2.53 Å), 2 Rh at 2.53 Å and 4 Ca at 3.30 Å"}, "shortest_distances_of_other_pairs_Å": {"Pt–Pt": 4.0}, "lowest_mixture_of_other_formulas": [{"formula": "CaPt4As6", "space_group": "C2/c", "share_of_atoms": 0.398, "formation_energy_eV_per_atom": -0.748, "structure_is_by_analogy": true}, {"formula": "CaPtAs", "space_group": "I4_1md", "share_of_atoms": 0.359, "formation_energy_eV_per_atom": -1.153, "structure_is_from": "Alexandria"}, {"formula": "Ca5Rh19As12", "space_group": "P-62m", "share_of_atoms": 0.19, "formation_energy_eV_per_atom": -0.804, "structure_is_by_analogy": true}, {"formula": "CaPt2", "space_group": "Fd-3m", "share_of_atoms": 0.053, "formation_energy_eV_per_atom": -1.024, "structure_is_from": "the Materials Project"}], "energy_above_that_mixture_meV_per_atom": 125}, "structure": {"cell": {"a": 4.346, "c": 10.015}, "sites": [["Ca", "2g", 0, 0.5, 0.2506], ["Rh", "1a", 0, 0, 0], ["Pt", "1b", 0.5, 0.5, 0], ["Pt", "2g", 0, 0.5, 0.6278], ["As", "1c", 0.5, 0.5, 0.5], ["As", "1d", 0, 0, 0.5], ["As", "2g", 0, 0.5, 0.8706]], "relaxed_in": "r²SCAN", "before_relaxation": {"source": "a calculated one from the Alexandria database", "space_group": "P-4m2", "cell": {"a": 4.238, "c": 10.695}, "sites": [["Ca", "2g", 0, 0.5, 0.2423], ["Rh", "1a", 0, 0, 0], ["Pt", "1b", 0.5, 0.5, 0], ["Pt", "2g", 0, 0.5, 0.6377], ["As", "1c", 0.5, 0.5, 0.5], ["As", "1d", 0, 0, 0.5], ["As", "2g", 0, 0.5, 0.8648]]}}, "notes_on_the_results": {"notes": ["Through its 8 As, Ca shares faces with 4 Ca and 5 Pt, edges with 4 Ca, 2 Rh and 2 Pt, and corners with 4 Ca, 4 Rh and 8 Pt. Through its 4 As, Rh shares edges with 4 Ca and 4 Pt, and corners with 8 Ca, 4 Rh (Rh–As–Rh 118°) and 4 Pt. Through its 4 As, Pt1 shares edges with 4 Ca and 4 Rh, and corners with 8 Ca and 8 Pt (Pt–As–Pt 118 to 121°). Through its 5 As, Pt2 shares faces with 5 Ca, edges with 4 Pt, and corners with 4 Ca, 2 Rh and 6 Pt (Pt–As–Pt 119 to 121°).", "The formation energy is relative to fcc Ca, fcc Rh, fcc Pt and black As (not its usual form).", "No lower state came from starting with parallel or opposed spins."]}, "run_times": {"relaxation_and_ground_state": ["The learned potential PET-MAD, first guess at the structure, which DFT may not use (10 atoms): 9 s on 4 vCPUs (Intel Xeon).", "Our DFT code, r²SCAN single point, 9 runs (10 atoms): from 8 s (192 k-points, light settings) to 48 s (192 k-points, spin-polarised, light settings) on 4 vCPUs, summing to 3.1 min.", "Our DFT code, r²SCAN single point, 3 runs (20 atoms, spin-polarised, light settings): from 18 s (100 k-points) to 52 s (128 k-points) on 16 vCPUs, summing to 1.9 min.", "Our DFT code, r²SCAN relaxation (10 atoms, 196 k-points, 6 steps): 74 s on 4 vCPUs (Intel Xeon).", "Our DFT code, r²SCAN single point with band energies (10 atoms, 256 k-points, bands at 126 k-points): 23 s on 16 vCPUs (Intel Xeon).", "Our DFT code, r²SCAN single point with density of states (10 atoms, 147 k-points, 1,176-point k-mesh for the density of states): 24 s on 4 vCPUs (AMD EPYC).", "Our DFT code, r²SCAN+SOC single point with density of states (10 atoms, 147 k-points, 1,176-point k-mesh for the density of states): 1.9 min on 16 vCPUs (Intel Xeon).", "Together these used 87 vCPU-minutes."]}}